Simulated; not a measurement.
{"formula": "LaPt3As", "space_group": "I4mm", "property": "Bader charges", "method": {"name": "r²SCAN, with Bader's analysis of the density", "program": "our DFT code", "known_error": "In our tests on over 100 crystals, our DFT code's and VASP's mean charges of an element differed by 0.01 e in the median, and by about 0.3 e at most, in perchlorates, where our DFT code's match a calculation with all the electrons."}, "notes": ["Sites are numbered by element in the order of the structure's list, and are given only where an element's atoms differ by 0.05 e or more.", "A Bader charge is not an oxidation state: in a salt it's usually smaller, and in an alloy it also counts how the atoms share the space.", "Our own script averages the atoms' charges, and gives any maximum of the density on a bond between two like atoms of a non-metal or metalloid to those atoms.", "Electrons between the atoms, as in an electride, count as an atom's unless the density has a maximum there.", "The values leave out spin–orbit coupling."], "values": {"mean_charges_e": {"La": 1.7, "Pt": -0.6, "As": 0.1}, "charges_of_unlike_sites_e": {"Pt1": -0.83, "Pt2": -0.49}, "mean_basin_volumes_Å3": {"La": 19.9, "Pt": 20.3, "As": 15.4}}, "structure": {"cell": {"a": 4.131, "c": 11.286}, "sites": [["La", "2a", 0, 0, 0], ["Pt", "2a", 0, 0, 0.4181], ["Pt", "4b", 0, 0.5, 0.2514], ["As", "2a", 0, 0, 0.6307]], "relaxed_in": "r²SCAN", "starting_structure": "a calculated one from the Alexandria database"}, "ground_state": {"method": "r²SCAN", "program": "our DFT code", "energy_above_hull_meV_per_atom": 70, "magnetic_order": "none"}, "run_times": {"this_property": ["Our DFT code, r²SCAN single point with Bader charges (5 atoms, 864 k-points): 45 s on 4 vCPUs (Intel Xeon)."]}}